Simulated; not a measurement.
{"formula": "KAl3(SO4)2(OH)6", "space_group": "R-3m", "property": "the elastic constants, and the bulk, shear and Young's moduli, in HSE06+D3", "method": {"name": "small strains in HSE06, starting from the crystal as relaxed in HSE06+D3", "program": "dft", "run_in": "HSE06+D3", "as_run": ["The DFT code strained the relaxed crystal in HSE06+D3. Its stresses are corrected for a coarse k-mesh by runs of r²SCAN+rVV10."], "by_quantity": ["bulk modulus: HSE06+D3, Hill's mean"], "in_general": "The crystal is relaxed in HSE06, with D3 dispersion if its ground state is in HSE06+D3 or has layers, chains or molecules, and strained slightly along each independent direction, in its magnetic order. Each cell's atoms are relaxed on a coarse k-mesh, and r²SCAN's change of stress on a fine one corrects for that, except in magnetic, correlated or nearly gapless insulators. The moduli are Hill's means at 0 K. The DFT code relaxes the crystal and each strained cell's atoms, and gives the stresses. Our own scripts combine them and fit the constants."}, "notes": ["The DFT code strained the relaxed crystal in HSE06+D3. Its stresses are corrected for a coarse k-mesh by runs of r²SCAN+rVV10."], "values": {"bulk_modulus_in_HSE06+D3_in_GPa": 70, "shear_modulus_in_HSE06+D3_in_GPa": 57, "Young's_modulus_in_HSE06+D3_in_GPa": 135}, "structure": {"cell": {"a": 6.95, "c": 17.019}, "sites": [["K", "3a", 0, 0, 0], ["Al", "9d", 0.5, 0, 0.5], ["H", "18h", 0.1363, 0.8637, 0.5538], ["S", "6c", 0, 0, 0.3048], ["O", "6c", 0, 0, 0.3901], ["O", "18h", 0.1153, 0.8847, 0.7248], ["O", "18h", 0.1265, 0.8735, 0.14]], "relaxed_in": "HSE06+D3", "starting_structure": "a measured one from the Crystallography Open Database"}, "notes_on_the_results": {"notes": ["Elastic constants in GPa (atoms relaxed under strains of about 1%, x along a and y in the plane of a and b): C₁₁ = 202, C₁₂ = 51.4, C₁₃ = 28.9, C₃₃ = 78.5, C₄₄ = 50.3, C₁₄ = 4.2.", "A polycrystal, by Hill's mean: bulk modulus 69.8 GPa, shear modulus 57.1 GPa, Young's modulus 135 GPa, Poisson's ratio 0.18.", "Held at the hybrid's lattice and not its own, and with its atoms relaxed, r²SCAN+rVV10 gives a bulk modulus of 73.7 GPa and a shear modulus of 57.8 GPa."]}, "run_times": {"this_calculation": ["r²SCAN+rVV10 relaxation in a fixed cell for the elastic constants, 5 runs (26 atoms, 108 k-points): from 11 s to 17 s (both of those: 6 steps) on 16 vCPUs, summing to 69 s.", "HSE06+D3 relaxation in a fixed cell for the elastic constants, 4 runs (26 atoms, 16 k-points): from 14 s (3 steps) to 19 s (4 steps) on 16 vCPUs (Intel Xeon), summing to 67 s.", "r²SCAN+rVV10 single point for the elastic constants, 4 runs (26 atoms, 16 k-points): 6 s each on 4 vCPUs (AMD EPYC), summing to 24 s.", "r²SCAN+rVV10 single point for the elastic constants, 4 runs (26 atoms, 108 k-points): 6 to 12 s each on 16 vCPUs, summing to 31 s.", "Together these used 46 vCPU-minutes."]}}